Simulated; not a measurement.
{"material": "Zn0.67Mg0.33O with In on 4.17% of the cation sites and compensating vacancies on 2.08% of the cation sites, stress-free", "series": ["Zn0.67Mg0.33O with 2 X on cation sites and 1 cation vacancy, in a cell of 48 formula units, stress-free: the element X changes", "Zn0.67Mg0.33O with 2n In on cation sites and n cation vacancies, in a cell of 48 formula units, stress-free: the number n changes"], "method": "Plane-wave PAW DFT in our DFT code, with static nuclei, in a neutral periodic cell of 48 formula units, Zn29Mg16In2O48. Structures were searched with the learned potential PET-MAD, which also proposed the steps, and relaxed on r²SCAN+rVV10's forces at the k-point (¼, ¼, ¼). Values in r²SCAN, PBEsol and LDA are each relaxed again in that functional, on its own lattice, and HSE06's are single points on the r²SCAN+rVV10 structures. Energies, gaps and charges are taken on four k-points that include Γ, after a search for lower electronic states, which also tries spin in the main method, and in the others if the gap is narrow. A gap is between the last filled and the first empty level there, a defect's included. The smooth cutoff is centred at 570 eV, or 510 eV in HSE06. The cell's size and c/a are free, and it keeps its hexagonal or cubic shape. The cations are in one fixed quasi-random arrangement. Coordinations are Hoppe's effective ones, with their weighted bond lengths. PET-MAD tried each compensating vacancy or guest anion on each site in turn, separately in each stress-free phase. The layered structure is the wurtzite's own cell, relaxed with each column's mean buckling held at zero, so it needn't be a minimum. Rock salt and zinc blende have a quasi-random arrangement of their own. Two cells' levels are lined up by the mean electrostatic potential at their O atoms. There is no vibrational, surface or interface energy.", "known_errors": ["The checks against measurements give mean differences, for r²SCAN+rVV10 unless another method is named. Our marks were set beforehand. A value's is in brackets, and changes between compositions or stresses have to be within 50% of their size, with 80% going the right way.", "The lattice constant a, against AlScN and GaScN films: 0.8% off on 13 values (mark 1%); the changes are 31% off; 9 of 9 go the right way. This met our marks.", "The ratio c/a, against AlScN, AlBN, GaScN and ZnMgO films: 0.9% off on 20 values (mark 1.5%); the changes are 33% off; 12 of 12 go the right way. This met our marks.", "The HSE06 gap, against AlScN, AlBN, AlYN and ZnMgO films: 12% off on 13 values (mark 10%); the changes are 39% off; 7 of 8 go the right way. This missed our marks.", "The dopant's share past which rock salt is lower than wurtzite, against where it first appears in films: 33% off on 4 values (mark 25%). This missed our marks. It's 49% against 35 to 40% in AlScN, 37% against 58% in ZnMgO, and 19% against 30% in AlCrN.", "Other dopants weren't checked, nor the effects of vacancies or strain.", "VASP's r²SCAN+rVV10 differs by 1% on 7 energies (of 339 meV per formula unit on average).", "In undoped crystals, on 33 energies (of 350 meV per formula unit on average), the differences from the RPA are 3% for r²SCAN+rVV10, 5% for r²SCAN, 9% for PBEsol, 6% for LDA and 4% for HSE06.", "A doped cell's stress-free phases are searched twice, the second time harder. So a lower form may remain.", "Another quasi-random arrangement of the dopants changed 36 energies between phases by 5% on average, and 27 meV per formula unit at most."], "energy_over_the_wurtzite_phase_meV_per_formula_unit": {"layered hexagonal (held flat)": {"r²SCAN+rVV10": 15.7, "r²SCAN": 26.3, "PBEsol": 29.3, "LDA": 23.0, "HSE06": 38.3, "methods_agree_on_the_sign": "yes"}, "rock salt": {"r²SCAN+rVV10": -17.9, "r²SCAN": 30.3, "PBEsol": 38.4, "LDA": 15.0, "HSE06": 81.3, "methods_agree_on_the_sign": "no"}, "zinc blende": {"r²SCAN+rVV10": 41.3, "r²SCAN": 40.6, "PBEsol": 36.1, "LDA": 37.0, "HSE06": 43.4, "methods_agree_on_the_sign": "yes"}}, "lowest_of_these": {"r²SCAN+rVV10": "rock salt", "r²SCAN": "wurtzite", "PBEsol": "wurtzite", "LDA": "wurtzite", "HSE06": "wurtzite"}, "changes": {"from": "ZnO with Mg on 33.3% of the cation sites, stress-free", "the layered hexagonal (held flat) phase's energy over the wurtzite phase's, in meV per formula unit": {"r²SCAN+rVV10": -26.5, "r²SCAN": -27.4, "PBEsol": -26.0, "LDA": -26.9, "HSE06": -29.1, "methods_agree_on_the_sign": "yes"}, "the rock salt phase's energy over the wurtzite phase's, in meV per formula unit": {"r²SCAN+rVV10": -33.4, "r²SCAN": -34.7, "PBEsol": -34.5, "LDA": -35.8, "HSE06": -35.3, "methods_agree_on_the_sign": "yes"}, "the zinc blende phase's energy over the wurtzite phase's, in meV per formula unit": {"r²SCAN+rVV10": 12.9, "r²SCAN": 11.8, "PBEsol": 11.5, "LDA": 13.2, "HSE06": 9.8, "methods_agree_on_the_sign": "yes"}, "the wurtzite phase's gap, in eV": {"r²SCAN+rVV10": -0.36, "r²SCAN": -0.39, "PBEsol": -0.38, "LDA": -0.34, "HSE06": -0.48, "methods_agree_on_the_sign": "yes"}, "the wurtzite phase's last filled and first empty levels, in eV": {"HSE06": [0.36, -0.11]}}, "phases": {"wurtzite": {"search": "PET-MAD relaxed 91 starts, of which 91 kept this phase, and r²SCAN+rVV10 refined 8.", "r²SCAN+rVV10": {"a_A": 3.272, "c_A": 5.092, "c_over_a": 1.556, "mean_u": 0.3944, "least_and_most_buckling_of_a_column_A": [0.08, 0.58], "volume_per_cation_site_A3": 23.61, "by_element": {"Zn": {"coordination": 4.0, "bond_A": 1.97, "bader_charge_e": 1.28}, "Mg": {"coordination": 4.0, "bond_A": 1.967, "bader_charge_e": 1.74}, "In": {"coordination": 4.1, "bond_A": 2.084, "bader_charge_e": 1.85}, "O": {"coordination": 3.9, "bond_A": 1.973, "bader_charge_e": -1.43}}}, "r²SCAN": {"a_A": 3.279, "c_A": 5.117}, "PBEsol": {"a_A": 3.277, "c_A": 5.124}, "LDA": {"a_A": 3.238, "c_A": 5.056}, "gap_eV": {"r²SCAN+rVV10": 1.67, "r²SCAN": 1.68, "PBEsol": 1.1, "LDA": 1.25, "HSE06": 2.86}, "lowest_sites_found": [{"what": "cation vacancy", "bonded_sites": ["O", "O", "O", "O"], "nearest_dopant_A": 3.2}]}, "layered hexagonal (held flat)": {"r²SCAN+rVV10": {"a_A": 3.457, "c_A": 4.339, "c_over_a": 1.255, "mean_u": 0.5, "least_and_most_buckling_of_a_column_A": [0.0, 0.0], "volume_per_cation_site_A3": 22.46, "by_element": {"Zn": {"coordination": 4.6, "bond_A": 2.036, "bader_charge_e": 1.3}, "Mg": {"coordination": 4.7, "bond_A": 2.027, "bader_charge_e": 1.74}, "In": {"coordination": 4.8, "bond_A": 2.108, "bader_charge_e": 1.88}, "O": {"coordination": 4.6, "bond_A": 2.036, "bader_charge_e": -1.45}}}, "r²SCAN": {"a_A": 3.465, "c_A": 4.355}, "PBEsol": {"a_A": 3.463, "c_A": 4.366}, "LDA": {"a_A": 3.423, "c_A": 4.305}, "gap_eV": {"r²SCAN+rVV10": 1.74, "r²SCAN": 1.78, "PBEsol": 1.21, "LDA": 1.31, "HSE06": 2.99}, "last_filled_and_first_empty_levels'_shifts_from_the_wurtzite_phase_eV": {"HSE06": [-0.02, 0.11]}}, "rock salt": {"search": "PET-MAD relaxed 91 starts, of which 91 kept this phase, and r²SCAN+rVV10 refined 8.", "r²SCAN+rVV10": {"a_A": 4.252, "volume_per_cation_site_A3": 19.22, "by_element": {"Zn": {"coordination": 5.9, "bond_A": 2.124, "bader_charge_e": 1.32}, "Mg": {"coordination": 6.0, "bond_A": 2.107, "bader_charge_e": 1.75}, "In": {"coordination": 6.0, "bond_A": 2.158, "bader_charge_e": 1.92}, "O": {"coordination": 5.8, "bond_A": 2.12, "bader_charge_e": -1.46}}}, "r²SCAN": {"a_A": 4.264}, "PBEsol": {"a_A": 4.265}, "LDA": {"a_A": 4.213}, "gap_eV": {"r²SCAN+rVV10": 2.2, "r²SCAN": 2.19, "PBEsol": 1.47, "LDA": 1.69, "HSE06": 3.4}, "last_filled_and_first_empty_levels'_shifts_from_the_wurtzite_phase_eV": {"HSE06": [0.07, 0.6]}, "lowest_sites_found": [{"what": "cation vacancy", "bonded_sites": ["O", "O", "O", "O", "O", "O"], "nearest_dopant_A": 3.0}]}, "zinc blende": {"search": "PET-MAD relaxed 91 starts, of which 91 kept this phase, and r²SCAN+rVV10 refined 11.", "r²SCAN+rVV10": {"a_A": 4.563, "volume_per_cation_site_A3": 23.75, "by_element": {"Zn": {"coordination": 4.0, "bond_A": 1.971, "bader_charge_e": 1.27}, "Mg": {"coordination": 4.0, "bond_A": 1.957, "bader_charge_e": 1.73}, "In": {"coordination": 4.0, "bond_A": 2.057, "bader_charge_e": 1.81}, "O": {"coordination": 3.9, "bond_A": 1.97, "bader_charge_e": -1.42}}}, "r²SCAN": {"a_A": 4.576}, "PBEsol": {"a_A": 4.575}, "LDA": {"a_A": 4.519}, "gap_eV": {"r²SCAN+rVV10": 1.51, "r²SCAN": 1.53, "PBEsol": 0.97, "LDA": 1.09, "HSE06": 2.67}, "last_filled_and_first_empty_levels'_shifts_from_the_wurtzite_phase_eV": {"HSE06": [0.02, -0.17]}, "lowest_sites_found": [{"what": "cation vacancy", "bonded_sites": ["O", "O", "O", "O"], "nearest_dopant_A": 3.2}]}}, "r²SCAN+rVV10_structure_of_the_wurtzite_phase": {"cell_A": [[9.816, 0.0, 0.0], [0.0, 11.335, 0.0], [0.0, 0.0, 10.184]], "fractional_positions": {"Zn": "0.9994 0.9995 0.0005; 0.1710 0.2449 0.9987; 0.0007 0.1635 0.2475; 0.0010 0.9961 0.4997; 0.1614 0.2562 0.4974; 0.0043 0.1629 0.7526; 0.1798 0.4135 0.7535; 0.1684 0.9201 0.2541; 0.0036 0.6768 0.7576; 0.1694 0.9195 0.7534; 0.3337 0.1678 0.2577; 0.5002 0.4167 0.2510; 0.4983 0.2524 0.5009; 0.3389 0.5015 0.0034; 0.4986 0.7508 0.0012; 0.5009 0.9172 0.2518; 0.4974 0.7494 0.5021; 0.4976 0.9159 0.7535; 0.8318 0.2522 0.0019; 0.6641 0.1663 0.2486; 0.6621 0.9980 0.5034; 0.8307 0.2362 0.4920; 0.6633 0.1657 0.7544; 0.6710 0.4956 0.0045; 0.8300 0.9192 0.2555; 0.6570 0.5047 0.4921; 0.8288 0.7496 0.5069; 0.6632 0.6709 0.7570; 0.8335 0.9202 0.7508", "Mg": "0.1680 0.4108 0.2437; 0.0001 0.4963 0.9728; 0.1701 0.7534 0.9986; 0.1653 0.7511 0.5062; 0.3340 0.0026 0.0023; 0.4988 0.2523 0.0002; 0.3334 0.9998 0.5012; 0.3343 0.1673 0.7464; 0.5000 0.4190 0.7510; 0.3376 0.6677 0.2544; 0.3235 0.4980 0.4981; 0.3339 0.6650 0.7509; 0.6672 0.0010 0.9994; 0.8371 0.4125 0.2720; 0.8316 0.7535 0.9965; 0.6629 0.6670 0.2476", "In": "0.9992 0.6602 0.2497; 0.8426 0.4192 0.7056", "O": "0.9988 0.9956 0.1954; 0.1674 0.2434 0.1918; 0.0006 0.1611 0.4422; 0.1750 0.4099 0.4310; 0.0016 0.9978 0.6948; 0.1661 0.2493 0.6950; 0.9987 0.1665 0.9465; 0.1760 0.4123 0.9522; 0.9955 0.4891 0.1812; 0.1741 0.7519 0.1930; 0.9970 0.6841 0.4465; 0.1693 0.9161 0.4469; 0.0151 0.5075 0.7483; 0.1704 0.7530 0.6996; 0.0009 0.6720 0.9588; 0.1687 0.9194 0.9476; 0.3347 0.0013 0.1959; 0.4982 0.2508 0.1932; 0.3330 0.1651 0.4511; 0.4942 0.4178 0.4452; 0.3346 0.0011 0.6944; 0.5013 0.2530 0.6973; 0.3378 0.1653 0.9396; 0.5029 0.4177 0.9440; 0.3344 0.5030 0.1970; 0.4993 0.7509 0.1956; 0.3300 0.6670 0.4473; 0.4975 0.9152 0.4458; 0.3373 0.5012 0.6922; 0.4985 0.7506 0.6968; 0.3334 0.6676 0.9438; 0.4998 0.9177 0.9478; 0.6661 0.0000 0.1925; 0.8331 0.2507 0.1989; 0.6590 0.1621 0.4427; 0.8200 0.4078 0.4706; 0.6644 0.9995 0.6982; 0.8343 0.2367 0.6902; 0.6649 0.1671 0.9481; 0.8275 0.4122 0.9283; 0.6738 0.4981 0.2018; 0.8262 0.7529 0.1906; 0.6642 0.6702 0.4407; 0.8294 0.9178 0.4486; 0.6589 0.5081 0.6907; 0.8322 0.7506 0.7026; 0.6665 0.6652 0.9512; 0.8322 0.9186 0.9447"}}, "run_times": ["one phase's search with PET-MAD, and its r²SCAN+rVV10 relaxations in our DFT code, 6 runs (95 atoms): 227 to 562 s each on 8 vCPUs (AMD EPYC 9755, Intel Xeon).", "one route's r²SCAN+rVV10 relaxations and elastic bands in our DFT code, with starts and steps from PET-MAD (95 atoms): 623 s on 8 vCPUs (AMD EPYC 9755).", "r²SCAN+rVV10 single points in our DFT code, with a search for lower electronic states and Bader charges (95 atoms): 536 s on 8 vCPUs (AMD EPYC 9755).", "the phases, bands and saddle relaxed again in r²SCAN, in our DFT code, with steps from PET-MAD (95 atoms): 556 s on 8 vCPUs (AMD EPYC 9755).", "r²SCAN single points in our DFT code, with a search for lower electronic states (95 atoms): 161 s on 8 vCPUs (AMD EPYC 9755).", "the phases, bands and saddle relaxed again in PBEsol, in our DFT code, with steps from PET-MAD (95 atoms): 438 s on 8 vCPUs (AMD EPYC 9755).", "PBEsol single points in our DFT code, with a search for lower electronic states (95 atoms): 134 s on 8 vCPUs (AMD EPYC 9755).", "the phases, bands and saddle relaxed again in LDA, in our DFT code, with steps from PET-MAD (95 atoms): 385 s on 8 vCPUs (AMD EPYC 9755).", "LDA single points in our DFT code, with a search for lower electronic states (95 atoms): 116 s on 8 vCPUs (AMD EPYC 9755).", "HSE06 single points in our DFT code, with a search for lower electronic states (95 atoms): 41 s on one H100."]}